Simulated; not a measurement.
{"formula": "SrAu2Sb", "space_group": "Cmcm", "property": "Bader charges", "method": {"name": "r²SCAN, with Bader's analysis of the density", "program": "our DFT code", "known_error": "In our tests on over 100 crystals, our DFT code's and VASP's mean charges of an element differed by 0.01 e in the median, and by about 0.3 e at most, in perchlorates, where our DFT code's match a calculation with all the electrons."}, "notes": ["A Bader charge is not an oxidation state: in a salt it's usually smaller, and in an alloy it also counts how the atoms share the space.", "Our own script averages the atoms' charges, and gives any maximum of the density on a bond between two like atoms of a non-metal or metalloid to those atoms.", "Electrons between the atoms, as in an electride, count as an atom's unless the density has a maximum there.", "The values leave out spin–orbit coupling."], "structure": {"cell": {"a": 4.613, "b": 11.528, "c": 7.288}, "sites": [["Sr", "4c", 0, 0.0718, 0.25], ["Au", "8f", 0, 0.3826, 0.0558], ["Sb", "4c", 0, 0.782, 0.25]], "relaxed_in": "r²SCAN", "starting_structure": "a calculated one from the Alexandria database"}, "values": {"mean_charges_e": {"Sr": 1.43, "Au": -0.68, "Sb": -0.07}, "mean_basin_volumes_Å3": {"Sr": 18.4, "Au": 26.1, "Sb": 26.3}}, "ground_state": {"method": "r²SCAN", "program": "our DFT code", "energy_above_hull_meV_per_atom": 112, "magnetic_order": "none"}, "run_times": {"this_property": ["Our DFT code, r²SCAN single point with Bader charges (8 atoms, 540 k-points): 31 s on 4 vCPUs (AMD EPYC)."]}}